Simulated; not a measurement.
{"formula": "Cu2CdF8", "space_group": "I422", "property": "band gap", "method": {"name": "HSE06, without phonons or spin–orbit coupling, but for the values that name the coupling", "program": "dft", "known_error": "In our one test on a compound with trivalent Cu, Ag or Au, the mixed-valent AgO, HSE06's gap was a few tenths of an eV narrower than the measured one, though it often overstates other metals' gaps between d levels."}, "notes": ["If this gap lies between the filled and the empty d levels of Cu, HSE06 may overstate it, since in pyrite it sets such levels over 1 eV farther apart than GW does (Zhang and Jiang, 2021, Front. Chem. 9, 747972)."], "structure": {"cell": {"a": 5.303, "c": 10.007}, "sites": [["Cu", "4d", 0, 0.5, 0.25], ["Cd", "2a", 0, 0, 0], ["F", "16k", 0.1624, 0.3257, 0.8722]], "relaxed_in": "r²SCAN", "starting_structure": "a calculated one, made by putting other elements into a structure from the Materials Project or the Crystallography Open Database and relaxing it with the learned potential PET-OMat"}, "values": {"band_gap_eV": 3.71, "gap_type": "direct", "valence_top_at": "Γ", "conduction_bottom_at": "Γ", "least_direct_gap_eV": 3.71, "band_gap_with_spin_orbit_eV": 3.67}, "ground_state": {"method": "r²SCAN", "program": "dft", "energy_above_hull_meV_per_atom": 85, "band_gap_eV": 1.69, "magnetic_order": "none"}, "notes_on_the_results": {"notes": ["The gap with spin–orbit coupling is HSE06's, less the 0.04 eV that the coupling takes from the gap in r²SCAN on this structure.", "In hindsight, the test on AgO probably shows no error of HSE06's."]}, "run_times": {"this_property": ["HSE06 single point with band energies (11 atoms, 75 k-points, bands at 5 k-points): 21 s on 16 vCPUs (Intel Xeon).", "r²SCAN+SOC single point with band energies (11 atoms, 75 k-points, with a search for the band edges over many further k-points): 16 s on 16 vCPUs (AMD EPYC).", "Together these used 9.9 vCPU-minutes.", "Of these, the runs added for a study of the band edges with spin–orbit coupling (methods run: r²SCAN+SOC) used 4.3 vCPU-minutes.", "A calculation may also rest on runs that weren't added for it."]}}